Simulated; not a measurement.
{"formula": "Nb2MnPd", "space_group": "P4/mmm", "property": "optical response and colour of a metal", "method": {"name": "r²SCAN", "program": "dft", "known_error": "In our tests on 21 metals, its reflectance near 633 nm missed the measured one by 4 percentage points in the median, but by 19 to 28 in copper, TiN and AuAl₂, and in an earlier test by 38 in VN."}, "notes": ["The spectrum is that of independent particles, without local fields or spin–orbit coupling. The free electrons' damping isn't calculated, but taken as 0.1 eV. The transitions between bands are smeared by 0.1 eV, and their lifetimes, which would smooth peaks and dips, are left out.", "A reflectance is a flat surface's at normal incidence, and the colour is that of its mirror reflection in daylight. They and ε are means over polarisations. The film is free-standing and has that mean ε, and the sunlight is AM1.5G. The sphere is far smaller than the wavelength, and a value for a range is a mean over photon energy.", "These are the figures of the magnetic order that is given, and can change much with that order. The plasma energy and colour can be far off if the moments are false.", "The lowest plasmon is taken as the first energy at which ε₁ rises through zero with an ε₂ under 2, or under 5 if that zero is sharp. The strongest peak of energy loss can lie far higher. Over 8 eV ε₁ often grazes zero, so the plasmon can be many eV wide, and another zero could have counted. Its energy hasn't been tested against measurement.", "The remaining notes are on the crystal's structure and ground state.", "r²SCAN can give a metal moments that are too large, or that the real one lacks, and can choose the wrong order."], "structure": {"cell": {"a": 2.829, "c": 8.057}, "sites": [["Nb", "2g", 0, 0, 0.2449], ["Mn", "1c", 0.5, 0.5, 0], ["Pd", "1d", 0.5, 0.5, 0.5]], "relaxed_in": "r²SCAN", "starting_structure": "a calculated one from the Alexandria database"}, "values": {"unscreened_plasma_energy_of_free_electrons_eV": 4.39, "least_unscreened_plasma_energy_over_polarisations_eV": 2.21, "polarisation_of_plasmon_and_onset": "across c", "lowest_plasmon_eV": 14.23, "interband_onset_eV": null, "reflectance_percent": {"450 nm": 58, "550 nm": 60, "633 nm": 63, "650 nm": 64}, "permittivity_at_633_nm": {"ε1": -5.9, "ε2": 31}, "interband_ε2": {"0.5 eV": 74, "0.75 eV": 54, "1 eV": 62, "1.25 eV": 47, "1.5 eV": 32, "2 eV": 30, "3 eV": 18, "5 eV": 11}, "plasmonic_quality_−ε1/ε2_at_633_nm": 0.19, "colour_CIELAB": {"L*": 82, "a*": 1, "b*": 2, "C*": 2}, "sunlight_absorbed_by_an_opaque_piece_percent": 36, "daylight_through_a_10_nm_film_percent": 16, "width_of_hyperbolic_range_eV": 0.0, "absorption_of_a_small_sphere_in_water_um2_per_um3": {"400 to 700 nm": 12, "700 to 1350 nm": 3.6}, "mean_interband_ε2_from_800_to_2500_nm": 52}, "ground_state": {"method": "r²SCAN", "program": "dft", "energy_above_hull_meV_per_atom": 129, "magnetic_order": "antiferromagnetic"}, "notes_on_the_results": {"notes": ["The free electrons' plasma energy is 4.39 eV (5.1 across c and 2.2 along c). The plasmon is given for light polarised across c, where the crystal conducts best. That polarisation's ε₁ first rises through zero at 0.78 eV, but with an ε₂ of 51 that is too damped to count as a plasmon. The lowest zero that is sharp, or has little loss, is the plasmon at 14.23 eV.", "For light polarised across c, the ε₂ of the transitions between bands is already over 1 at 0.3 eV, the lowest energy that is looked at, so no onset is given. A clear window, in which it stays under 1 just above the plasmon, is looked for only where the plasmon lies under 5 eV.", "At 633 nm, depending on the polarisation, it reflects 66% across c and 58% along c, a contrast of 9 points by the unrounded values.", "The absorption of a small sphere of it in water has no strong, clear peak between 0.5 and 5 eV, but rises to 47 μm² per μm³ by 5 eV. The sphere's plasmon needs ε₁ near −3.5 and a small ε₂.", "From 2.94 eV to 4.11 eV, ε₁ is negative for one polarisation and positive for another, and that is the widest of several such stretches. But to count as hyperbolic it has to be larger in size than ε₂ in both, and no such range is 0.05 eV wide. Within that stretch it comes nearest at 3.96 eV, where ε is −3.5 + 15i across c and 1.7 + 14i along c."]}, "run_times": {"this_property": ["r²SCAN single point with independent-particle optics (8 atoms, 676 k-points, 338-point k-mesh for the optics, 141 bands, k·p interpolation between the k-points, spin-polarised): 4.0 min on 4 vCPUs (AMD EPYC)."]}}